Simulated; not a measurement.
{"formula": "MgHgS2", "space_group": "P3m1", "property": "vacancy", "of": {"defect": "S vacancy", "site": ["S", "1a", 0, 0, 0.6309], "charge": 0}, "method": {"name": "r²SCAN supercell, relaxed in a fixed cell", "program": "dft", "known_error": "In 25 pure metals the vacancy's energy was 0.3 eV from the measured one on average and up to 1.1 eV off, and five vacancies other than O's in compounds with a gap were 0.2 to 1.1 eV too low; no alloy or metallic compound was checked, and of magnetic compounds only two oxides, whose O vacancies were 0.3 and 0.9 eV too high."}, "notes": ["It is in a supercell of 72 atoms that repeats every 12.3 Å.", "In the compound the chemical potential of S is at most its element's, and wherever it is lower, the vacancy costs less by as much.", "Only the neutral defect was calculated, though in a crystal with a gap a charged one may cost less.", "An element's sites are numbered in the order in which the structure lists them.", "The values leave out spin–orbit coupling."], "caution": "The crystal's structure or ground state is in some doubt; see the notes after the results.", "values": {"formation_energy_with_its_atom_put_in_its_element_eV": 1.54, "the_same_with_no_atom_moved_eV": 2.98, "element_as": "orthorhombic S₈ (space group Fddd)", "change_of_net_moment_muB": 0.0}, "structure": {"cell": {"a": 4.108, "c": 6.66}, "sites": [["Mg", "1a", 0, 0, 0], ["Hg", "1b", "1/3", "2/3", 0.4892], ["S", "1a", 0, 0, 0.6309], ["S", "1b", "1/3", "2/3", 0.105]], "relaxed_in": "r²SCAN", "starting_structure": "a calculated one from the Open Quantum Materials Database"}, "ground_state": {"method": "r²SCAN", "program": "dft", "energy_above_hull_meV_per_atom": 40, "magnetic_order": "none"}, "notes_on_the_results": {"notes": ["Of the sites that DFT relaxed, the cheapest is S1.", "Relaxing moves the nearest atoms: 1 Mg by 1.25 Å outwards; 3 Hg by 0.63 Å inwards. The distances that shorten by 0.4 Å or more, to under 3.6 Å, are 1 Mg–S from 4.20 to 2.60 Å, 3 Hg–Hg from 4.11 to 2.95 Å and 3 Hg–Mg from 4.03 to 3.37 Å.", "The crystal's gap in r²SCAN is 1.16 eV, and the vacancy leaves no level deep in it, and no free electrons or holes. Its filled levels lie in the valence band or near it, so any electrons that it frees lie that low, which doesn't rule out a deep donor.", "A learned potential (PET-OMat) gave DFT its first guess. It also pushed the atoms around this vacancy to look for other minima, and the lowest that it reached in that way led DFT to a higher form. From the undistorted crystal, DFT reached the same energy. Also relaxed: S1 from a pushed guess, 0.09 eV higher (its largest move is Mg's 1.25 Å and its shortest new contact is Mg–S at 2.63 Å). A further site was relaxed only with that potential, which puts S2 higher, though it can misrank them.", "The remaining notes are on the crystal's structure and ground state.", "Another structure of this formula, one from Alexandria in space group Pna2_1, lies 5 meV per atom below the crystal.", "Without spin–orbit coupling, a narrow gap in r²SCAN of a compound of Sb, Te, Hg or Tl can be too wide as well as too narrow."]}, "run_times": {"this_property": ["The learned potential PET-OMat, relaxations of a supercell with a vacancy (71 atoms, 2 defect positions): 39 s on 16 vCPUs (AMD EPYC).", "r²SCAN relaxation in a fixed cell, 4 runs (9 k-points): from 36 s (71 atoms, 12 steps) to 61 s (71 atoms, 9 steps) on 16 vCPUs, summing to 3.2 min.", "r²SCAN single point, 9 runs (71 atoms): from 24 s to 76 s (both of those: 9 k-points, spin-polarised) on 16 vCPUs, summing to 6.4 min.", "r²SCAN single point, 2 runs (4 atoms): 6 s (324 k-points) and 9 s (162 k-points) on 4 vCPUs (Intel Xeon).", "Together these used 2.7 vCPU-hours.", "Its runs, timed or not, include those on the perfect crystal, but not any shared ones behind its element's energy."]}}